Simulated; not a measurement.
{"formula": "ScPtSb", "space_group": "F-43m", "property": "point defect", "of": {"defect": "interstitial H"}, "method": {"name": "r²SCAN supercell at one k-point, searched from several starting structures in PBEsol, corrected for its size, and set against HSE06's band edges", "program": "VASP 6.6.1, with our DFT code for the band edges and the permittivity, and pydefect 0.10.1 for the correction", "known_error": "Hydrogen's levels were 0.07 eV from measured ones on average in eight semiconductors; formation energies were 0.5 eV off for Schottky and Frenkel pairs, nearly all in halides, and a like calculation of neutral oxygen vacancies was 0.8 eV off."}, "notes": ["Charges from +1 to −1 were calculated, in a supercell of 48 atoms whose images lie 11.0 Å apart. There, at one mean-value k-point, away from Γ, VASP relaxed eleven defect structures with PBEsol, and then, with r²SCAN, the best at each charge that the defect held. A relaxation stops, often at its first step in the second functional, once it is predicted to gain under 4 meV more in the first or 8 meV in the second, and that gain is counted. One that runs out of steps may have up to 50 meV left. The size correction (after Kumagai and Oba) uses a static permittivity of 18.7.", "H₂ is taken as no richer than at 1000 K and 1 bar, and all else is at 0 K.", "Only its likeliest places were calculated, so a lower one may have been missed. Only the nearest neighbours are listed, so longer bonds may be left out.", "The remaining notes are on the crystal's structure and ground state.", "With spin–orbit coupling a gap in r²SCAN is usually too narrow, so it needn't be nearer the real one than the gap without."], "caution": "The crystal's structure or ground state is in some doubt; see the notes after the results.", "values": {"host_band_gap_eV": 0.94, "stable_charges": [1, -1], "transition_levels": [{"charges": "+1/-1", "above_valence_band_eV": 0.23, "below_conduction_band_eV": 0.71}], "formation_energy_with_fermi_level_at_valence_band_top_eV": {"+1": 1.79, "-1": 2.24}, "formation_energy_with_fermi_level_in_mid_gap_eV": 1.77, "growth_for_these_energies": {"favours_the_defect": "most", "chemical_potentials_from_elements_at_0_K_eV": {"H": -0.71}, "in_equilibrium_with": ["H₂ gas at 1000 K and 1 bar"]}}, "structure": {"cell": {"a": 6.352}, "sites": [["Sc", "4a", 0, 0, 0], ["Pt", "4c", 0.25, 0.25, 0.25], ["Sb", "4b", 0.5, 0.5, 0.5]], "relaxed_in": "r²SCAN", "starting_structure": "a calculated one from the Materials Project"}, "ground_state": {"method": "r²SCAN", "program": "our DFT code", "energy_above_hull_meV_per_atom": 0, "magnetic_order": "none"}, "notes_on_the_results": {"notes": ["Aligned by the mean electrostatic potential, HSE06's valence-band top lies 0.06 eV below r²SCAN's, and its conduction-band bottom 0.12 eV above r²SCAN's, whose gap is 0.76 eV with the supercell's settings. These values leave out spin–orbit coupling, which narrows the ground state's gap by 0.16 eV. Unless it is said below, a deep level stays put while those edges move, so its depth changes by that edge's shift.", "The level (+1/−1) takes more than one electron at once (negative U), and there the charge 0 lies 0.21 eV higher by a hydrogen-like estimate.", "At a charge of +1, it has 1 Pt at 1.64 Å. At a charge of −1, it has 4 Sc at 2.37 to 2.80 Å and 2 Sb at 2.66 Å.", "The remaining notes are on the crystal's structure and ground state.", "Without spin–orbit coupling, a narrow gap in r²SCAN of a compound of Sb, Te, Hg or Tl can be too wide as well as too narrow."]}, "run_times": {"this_property": ["Our DFT code, r²SCAN single point (3 atoms, 5×5×5 k-mesh): 4 s on 4 vCPUs (Intel Xeon).", "Our DFT code, HSE06 single point (3 atoms, 6×6×6 k-mesh): 6 s on 16 vCPUs (AMD EPYC).", "Our DFT code, r²SCAN single point with band energies (3 atoms, 7×7×7 k-mesh, bands at 4 k-points): 6 s on 4 vCPUs (AMD EPYC).", "Our DFT code, r²SCAN DFPT Γ-point phonons, permittivity and Born charges with their ground state (3 atoms, 7×7×7 k-mesh, further k-points of its own for the field's response): 21 s on 4 vCPUs (Intel Xeon).", "pydefect, finite-size charge corrections, 11 runs: 1 to 2 s each on 4 vCPUs (AMD EPYC), summing to 20 s.", "Its runs, timed or not, include those on the perfect crystal, and any on an element, but not those behind its hull of competing phases."]}}